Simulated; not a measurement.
{"formula": "Ba3Au4In4", "space_group": "Immm", "property": "Mössbauer parameters", "of": {"nucleus": "197Au"}, "method": {"name": "r²SCAN", "program": "dft", "known_error": "Those of linear gold(I) were 11 to 38% too small, and those of square-planar gold(III) up to 1.9 mm/s off, most of all where the measured one is near zero."}, "notes": ["Spin–orbit coupling is left out, which can move the gradients at and beside Au and In. In our tests it moved some heavy elements' by next to nothing, and Bi's in Bi₂Se₃ by over half.", "The line was fitted to shifts from −1.47 to +2.45 mm/s, so one outside that range may be further off."], "caution": "Some of these results are doubtful; see the notes after them.", "structure": {"cell": {"a": 4.629, "b": 4.776, "c": 28.913}, "sites": [["Ba", "2a", 0, 0, 0], ["Ba", "4j", 0.5, 0, 0.3516], ["Au", "4i", 0, 0, 0.451], ["Au", "4j", 0.5, 0, 0.1943], ["In", "4i", 0, 0, 0.2507], ["In", "4j", 0.5, 0, 0.0984]], "relaxed_in": "r²SCAN", "starting_structure": "a calculated one from the Alexandria database"}, "values": {"sites": {"Au1": {"isomer_shift_mm_per_s": null, "quadrupole_splitting_mm_per_s": 3.32, "Vzz_1e21_V_per_m2": 31.3, "asymmetry": 0.09, "Vzz_axis": "along a"}, "Au2": {"isomer_shift_mm_per_s": null, "quadrupole_splitting_mm_per_s": -0.64, "Vzz_1e21_V_per_m2": -6.0, "asymmetry": 0.01, "Vzz_axis": "along c (towards a neighbouring In)"}}}, "ground_state": {"method": "r²SCAN", "program": "dft", "energy_above_hull_meV_per_atom": 24, "magnetic_order": "none"}, "notes_on_the_results": {"notes": ["The parameters are for atoms at rest. Velocities are for the γ ray of 77.3 keV. The splitting has the sign of eQVzz, for the ground level's tabulated quadrupole moment Q of +547 mb (Stone, IAEA, INDC(NDS)-0833, 2021). A site's number counts its element's sites in the structure's order.", "At Au1 the isomer shift comes out as +4.89 mm/s.", "At Au2 the isomer shift comes out as +4.41 mm/s.", "At Au2, a coarser mesh of k-points changes the quadrupole splitting by 0.05 mm/s.", "By Löwdin's projections in the DFT code, Au1's d orbitals hold 9.70 electrons, and dxy + dx²−y² − (dxz + dyz)/2 − dz² is −0.04, with z along the axis of Vzz; Au2's d orbitals hold 9.63 electrons, and dxy + dx²−y² − (dxz + dyz)/2 − dz² is 0.00, with z along the axis of Vzz. These counts move charge from anions to cations, so they compare only between sites with like neighbours, and to about 0.03 electron. A positive imbalance makes Vzz more positive, but uneven p orbitals, which aren't counted, often outweigh it.", "The isomer shift is against a source in Pt, from the density at the nucleus by a straight line that is fitted to the measured shifts of 12 sites. It misses those by nearly a fifth of their range, so the shift isn't given as a value.", "The remaining notes are on the crystal's structure and ground state.", "Another structure of this formula, one from Alexandria in space group Immm too but with its atoms arranged differently, lies 9 meV per atom below the crystal."]}, "run_times": {"this_property": ["r²SCAN single point with electric field gradients (11 atoms, 675 k-points): 2.0 min on 4 vCPUs (Intel Xeon).", "r²SCAN single point with electric field gradients on a coarser k-mesh as a check (11 atoms, 288 k-points): 35 s on 4 vCPUs (Intel Xeon).", "r²SCAN single point (11 atoms, 288 k-points): 44 s on 4 vCPUs (AMD EPYC).", "Together these used 13 vCPU-minutes."]}}